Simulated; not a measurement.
{"formula": "Ti6Co5Cu", "space_group": "Immm", "property": "electric field gradients and quadrupole couplings", "method": {"name": "r²SCAN", "program": "dft", "known_error": "In our tests on 74 crystals, none a known magnet or with a U, 83 quadrupole couplings lay typically 10% from the measured ones, but small ones can be far off, and in four salts with nearly degenerate d orbitals Fe's Mössbauer splittings were mostly 1.6 to 3 times too large."}, "notes": ["The gradients are those of the magnetic state, whose order, uneven filling of the orbitals or slight distortion can give a site a gradient or an asymmetry that the structure's symmetry forbids.", "The remaining notes are on the crystal's structure and ground state.", "r²SCAN puts the magnetic metals Cr, Fe and Co too low in energy beside many of their compounds, so one that has been made can seem unstable, most of all where that element is among its competing phases.", "r²SCAN can give a metal moments that are too large, or that the real one lacks, and can choose the wrong order."], "caution": "Some of these results are doubtful; see the notes after them.", "values": {"sites": null}, "structure": {"cell": {"a": 4.248, "b": 6.001, "c": 12.742}, "sites": [["Ti", "4g", 0, 0.2469, 0], ["Ti", "8l", 0, 0.2512, 0.3321], ["Co", "2b", 0, 0.5, 0.5], ["Co", "4i", 0, 0, 0.1668], ["Co", "4j", 0.5, 0, 0.334], ["Cu", "2c", 0.5, 0.5, 0]], "relaxed_in": "r²SCAN", "starting_structure": "a calculated one from the Alexandria database"}, "ground_state": {"method": "r²SCAN", "program": "dft", "energy_above_hull_meV_per_atom": 27, "magnetic_order": "ferromagnetic"}, "notes_on_the_results": {"notes": ["The gradients are for atoms at rest. Vzz is the tensor's principal value of largest size, in 10²¹ V/m², and η its asymmetry. C_Q is the size of eQVzz/h, for ⁶³Cu, which has spin 3/2 and Q = −220 mb (Stone, IAEA, INDC(NDS)-0833, 2021). A site's number counts its element's sites in the structure's order. None is given as a value, since a gradient at Cu didn't settle.", "The gradient at Cu didn't settle, since its Vzz of about +0.33 changes by 0.11 on a coarser mesh of k-points.", "Vzz at other sites: Ti1 +0.49, Ti2 +0.37, Co1 −0.33, Co2 +0.14, Co3 −0.12 (with η = 0.87, so of unsure sign). Vzz at Co is unsure, since it changes much with the k-points.", "At another element's site that isn't called unsure, a coarser mesh of k-points may change the gradient by up to a quarter, or by 0.04 × 10²¹ V/m² where it is small."]}, "run_times": {"this_property": ["r²SCAN single point with electric field gradients, 2 runs (12 atoms, spin-polarised): 35 s (540 k-points) and 92 s (1,125 k-points) on 16 vCPUs (AMD EPYC)."]}}